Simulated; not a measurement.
{"formula": "Hf2MnCo3", "space_group": "P6_3/mmc", "property": "magnetic ground state among collinear orders", "method": {"name": "r²SCAN", "program": "dft", "known_error": "On metals of V to Ni other than oxides and halides in our tests, it told rightly whether a magnet has a net moment or is an antiferromagnet in 82 of 96, made strong magnets' net moments 14% too large on average, and gave moments to 13 of 22 that have no magnetic order. Its competing phases and elements may have used any of our builds. Put on one zero, their energies agreed within 0.13 meV per atom in nine of ten, but about one magnetic run in fifty ended in another state."}, "notes": ["The moments are spins alone, and a site's is that within a sphere whose radius is about 0.4 of its atom's shortest bond.", "The values with spin–orbit coupling rest on a further run, with no atom moved and the spins started along c. All the others leave it out.", "Moments that are too large can reverse the polarisation's sign, as they do in iron.", "r²SCAN puts the magnetic metals Cr, Fe and Co too low in energy beside many of their compounds, so one that has been made can seem unstable, most of all where that element is among its competing phases.", "In our tests r²SCAN made most magnetic metals' net moments too large, a few by over half. A weak moment can be several times too large, and even a large one may not be real."], "caution": "Some of these results are doubtful; see the notes after them.", "structure": {"cell": {"a": 4.985, "c": 7.827}, "sites": [["Hf", "4f", "1/3", "2/3", 0.0574], ["Mn", "2a", 0, 0, 0], ["Co", "6h", 0.8298, 0.6596, 0.25]], "relaxed_in": "r²SCAN", "starting_structure": "a calculated one from the Alexandria database"}, "values": {"magnetic_order": "ferromagnetic", "kind_of_order_is_decided_in_this_method": true, "net_moment_μB_per_formula_unit": 4.99, "magnetisation_T": 0.69, "site_moments_μB": {"Hf": -0.37, "Mn": 2.81, "Co": 1.3}, "spin_polarisation_at_fermi_level_percent": -18, "with_spin_orbit": {"sizes_of_spin_moments_μB": {"Hf": 0.36, "Mn": 2.82, "Co": 1.32}, "net_spin_moment_μB_per_formula_unit": 5.08}, "without_it_on_the_same_k_points": {"sizes_of_spin_moments_μB": {"Hf": 0.37, "Mn": 2.82, "Co": 1.31}, "net_spin_moment_μB_per_formula_unit": 5.05}, "list_of_orders": [{"order": "parallel spins", "energy_meV_per_magnetic_atom": 0}, {"order": "spins opposed in 2/3 of the Co–Co pairs at 2.44 Å, none of the Co–Mn pairs at 2.45 Å and none of the Co–Co pairs at 2.54 Å", "energy_meV_per_magnetic_atom": 16.5}, {"order": "spins opposed in none of the Co–Co pairs at 2.44 Å, half of the Co–Mn pairs at 2.45 Å and none of the Co–Co pairs at 2.54 Å", "energy_meV_per_magnetic_atom": 70}]}, "ground_state": {"method": "r²SCAN", "program": "dft", "energy_above_hull_meV_per_atom": 99}, "notes_on_the_results": {"notes": ["By their coarse meshes of k-points, the list's energies can be several meV off.", "The polarisation is averaged over about 0.1 eV, and is negative since it favours the minority spin.", "Another structure of this formula, one from Alexandria in space group R-3m, lies 28 meV per atom below the crystal.", "The opposed moments on Hf are too small to count in the order's name, and over 0.5 μB they would make it ferrimagnetic.", "This is the lowest state found from 12 collinear starts. The list's distances and energies, per Mn or Co atom, are from rougher runs with fewer k-points, on the structure relaxed from parallel spins. With the two compared states relaxed and with the full k-points, the best other state lies 10.0 meV per Mn or Co atom higher. The list leaves out further states, from +80 up."]}}